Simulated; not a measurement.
{"formula": "MoCr4Ir", "space_group": "F-43m", "property": "relaxed structure and formation energy", "method": {"name": "r²SCAN", "program": "dft", "known_error": "On magnetic metals in our tests, it missed measured formation enthalpies by 0.08 eV per atom and volumes by 2% on average. Its competing phases and elements may have used any of our builds. Put on one zero, their energies agreed within 0.13 meV per atom in nine of ten, but about one magnetic run in fifty ended in another state."}, "notes": ["A learned potential took the relaxation's first steps, and DFT finished it. No distortion of lower symmetry was looked for, except any that an order of spins or orbitals brings, so the crystal may be unstable against one.", "The values with spin–orbit coupling rest on a further run, with no atom moved and the spins started along c. All the others leave it out.", "The hull is built from a list of measured and predicted phases of these elements, in the same method. Most of those were relaxed by a learned potential and then loosely by DFT, which in a few left the potential's cell as it was.", "In our tests the cohesive energies of 22 transition metals missed by 0.4 eV per atom on average, and a compound carries its elements' errors in proportion.", "The states at the Fermi level are averaged over about 0.1 eV.", "The formation energy is relative to bcc Mo, antiferromagnetic bcc Cr and fcc Ir.", "Our list of phases has no other structure of this formula, so none was compared.", "r²SCAN puts the magnetic metals Cr, Fe and Co too low in energy beside many of their compounds, so one that has been made can seem unstable, most of all where that element is among its competing phases. In our tests, the formation energies of CoSb, Co₂P, Zr₂Co, HfCo₂, FeGe, FeSi and Cr₃Si lay about 0.1 to 0.2 eV per atom above measured ones, but those of Pt's alloys with Cr or Fe (CrPt₃, FePt, FePt₃ and Fe₃Pt) lay about as far below."], "caution": "Some of these results are doubtful; see the notes after them.", "structure": {"cell": {"a": 6.696}, "sites": [["Mo", "4a", 0, 0, 0], ["Cr", "16e", 0.6265, 0.6265, 0.6265], ["Ir", "4c", 0.25, 0.25, 0.25]], "relaxed_in": "r²SCAN", "before_relaxation": {"source": "a calculated one from the Alexandria database", "space_group": "F-43m", "cell": {"a": 6.739}, "sites": [["Mo", "4a", 0, 0, 0], ["Cr", "16e", 0.6264, 0.6264, 0.6264], ["Ir", "4c", 0.25, 0.25, 0.25]]}}, "values": {"formation_energy_eV_per_atom": 0.155, "energy_above_hull_meV_per_atom": 268, "cohesive_energy_eV_per_atom": 4.3, "band_gap_eV": 0.0, "states_at_fermi_level_per_eV_per_atom": 0.91, "unenhanced_sommerfeld_coefficient_mJ_per_K2_per_mol_of_atoms": 2.13, "density_g_per_cm3": 10.98, "volume_Å3_per_atom": 12.51, "magnetic_order": "antiferromagnetic", "kind_of_order_is_decided_in_this_method": false, "net_moment_μB_per_formula_unit": 0.0, "formation_energy_with_spin_orbit_eV_per_atom": 0.15, "band_gap_with_spin_orbit_eV": 0.0, "states_at_fermi_level_with_spin_orbit_per_eV_per_atom": 0.96, "dimensions_of_bonding": 3, "is_polar": false, "nearest_neighbours_Å": {"Cr–Cr": 2.34, "Mo–Cr": 2.77, "Cr–Ir": 2.78}, "neighbours": {"Mo": "12 Cr at 2.77 Å and 4 Ir at 2.90 Å", "Cr": "6 Cr (3 at 2.34 and 3 at 2.40 Å), 3 Mo at 2.77 Å and 3 Ir at 2.78 Å [icosahedron]", "Ir": "12 Cr at 2.78 Å and 4 Mo at 2.90 Å"}, "lowest_mixture_of_other_formulas": [{"formula": "Cr", "share_of_atoms": 0.667}, {"formula": "MoIr", "space_group": "Pmma", "share_of_atoms": 0.333, "formation_energy_eV_per_atom": -0.34, "structure_is_from": "the Materials Project"}], "energy_above_that_mixture_meV_per_atom": 268}, "notes_on_the_results": {"notes": ["The magnetic order is undecided, since the lowest states are too close to rank with confidence. DFT often gives a metal weak moments that the real one lacks, so this one's may not be real.", "In its magnetic order, a distortion strains the crystal by up to 0.5%, which is averaged out in the structure that is given."]}, "run_times": {"relaxation_and_ground_state": ["The learned potential PET-OMat, first guess at the structure, which DFT may not use (6 atoms): 10 s on 4 vCPUs (AMD EPYC).", "r²SCAN single point, 15 runs: from 5 s (6 atoms, 9×9×9 k-mesh, light settings) to 35 s (6 atoms, 11×11×11 k-mesh, spin-polarised) on 4 vCPUs (AMD EPYC), summing to 4.4 min.", "r²SCAN single point, 5 runs (spin-polarised): from 15 s (12 atoms, 432 k-points, light settings) to 32 s (12 atoms, 256 k-points, light settings) on 16 vCPUs, summing to 2.0 min.", "r²SCAN relaxation, 2 runs (6 atoms, 8×8×8 k-mesh): 6 s (5 steps) and 8 s (6 steps) on 4 vCPUs (AMD EPYC).", "r²SCAN relaxation, 4 runs (spin-polarised): from 16 s (6 atoms, 11×11×11 k-mesh, 4 steps) to 1.8 min (12 atoms, 216 k-points, 10 steps) on 16 vCPUs, summing to 3.2 min.", "r²SCAN single point with band energies (6 atoms, 11×11×11 k-mesh, bands at 433 k-points, spin-polarised): 48 s on 16 vCPUs (Intel Xeon).", "r²SCAN single point with density of states (6 atoms, 6×6×6 k-mesh, 12×12×12 k-mesh for the density of states, spin-polarised): 13 s on 16 vCPUs (AMD EPYC).", "r²SCAN+SOC single point with density of states (6 atoms, 6×6×6 k-mesh, 12×12×12 k-mesh for the density of states): 64 s on 16 vCPUs (Intel Xeon).", "Together these used 2.3 vCPU-hours."]}}